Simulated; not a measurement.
{"formula": "Ce3NpO8", "space_group": "R-3m", "property": "relaxed structure and formation energy", "method": {"name": "r²SCAN+U (U = 1 eV on Ce and 1 eV on Np)", "program": "dft", "known_error": "On 18 oxides and halides of Np and Pu in our tests, each left out of the fit of its elements' energies, it missed measured formation enthalpies by 0.04 eV per atom on average, but, partly against estimated enthalpies, it put some halides 0.05 to 0.27 too low."}, "notes": ["A learned potential took the relaxation's first steps, and DFT finished it. No distortion of lower symmetry was looked for, except any that an order of spins or orbitals brings, so the crystal may be unstable against one.", "The values with spin–orbit coupling rest on a further run, with no atom moved and the spins started along c. All the others leave it out.", "The hull is built from a list of measured and predicted phases of these elements, in the same method. Most of those were relaxed by a learned potential and then loosely by DFT, which in a few left the potential's cell as it was.", "The energies of the metals with a U, and of O₂, F₂ and Cl₂, each have a shift that is fitted to measured formation enthalpies.", "A label such as Ce1 counts that element's sites, in the structure's order.", "The formation energy is relative to Ce's fitted energy, Np's fitted energy and O₂'s fitted energy.", "Our list of phases has no other structure of this formula, so none was compared.", "The moments on neptunium are the spins alone, without the orbital moment, which opposes the spin and is usually as large or larger. The real moments on neptunium, and their order, may be quite different, or they may vanish.", "Neptunium has no stable isotope, so this crystal is radioactive.", "The formation energy isn't corrected for spin–orbit coupling.", "In our tests on UO₂, CeO₂ and CeF₃, the gap in r²SCAN+U was about 1 to 3 eV too narrow (against the measured gaps in Chen and Kaltsoyannis, J. Phys. Chem. C 126, 11426, 2022; Lukens et al., Chemical Science, 2023; and Itoh et al., Journal of Luminescence, 2009).", "With spin–orbit coupling a gap in r²SCAN+U is usually too narrow, so it needn't be nearer the real one than the gap without.", "r²SCAN+U can choose the wrong magnetic order, or give one to a crystal that really has none."], "caution": "Some of these results are doubtful; see the notes after them.", "values": {"formation_energy_eV_per_atom": -3.744, "energy_above_hull_meV_per_atom": 0, "band_gap_eV": 0.9, "gap_is_direct": true, "least_direct_gap_eV": 0.9, "density_g_per_cm3": 8.11, "volume_Å3_per_atom": 13.4, "magnetic_order": "ferromagnetic", "kind_of_order_is_decided_in_this_method": false, "net_moment_μB_per_formula_unit": 3.0, "band_gap_with_spin_orbit_eV": 0.73, "dimensions_of_bonding": 3, "is_polar": false, "nearest_neighbours_Å": {"Np–O": 2.34, "Ce–O": 2.35}, "neighbours": {"Ce1 and Ce2": "8 O at 2.35 to 2.36 Å [CeO₈ cube]", "Np": "8 O (2 at 2.34 and 6 at 2.35 Å) [NpO₈ cube]", "O1 and O3": "4 Ce at 2.35 to 2.36 Å", "O2": "3 Np at 2.35 Å and 1 Ce at 2.36 Å", "O4": "1 Np at 2.34 Å and 3 Ce at 2.36 Å"}, "shortest_distances_of_other_pairs_Å": {"Ce–Np": 3.84, "Ce–Ce": 3.85, "Np–Np": 3.85}, "lowest_mixture_of_other_formulas": [{"formula": "Ce4NpO10", "space_group": "I4/mmm", "share_of_atoms": 0.833, "formation_energy_eV_per_atom": -3.748, "structure_is_by_analogy": true}, {"formula": "CeNpO4", "space_group": "P4/mmm", "share_of_atoms": 0.167, "formation_energy_eV_per_atom": -3.718, "structure_is_by_analogy": true}], "energy_above_that_mixture_meV_per_atom": -1}, "structure": {"cell": {"a": 3.846, "c": 37.653}, "sites": [["Ce", "3a", 0, 0, 0], ["Ce", "6c", 0, 0, 0.25], ["Np", "3b", 0, 0, 0.5], ["O", "6c", 0, 0, 0.0626], ["O", "6c", 0, 0, 0.1872], ["O", "6c", 0, 0, 0.3125], ["O", "6c", 0, 0, 0.4378]], "relaxed_in": "r²SCAN+U (U = 1 eV on Ce and 1 eV on Np)", "before_relaxation": {"source": "a calculated one, made by putting other elements into a structure from the Materials Project or the Crystallography Open Database and relaxing it with the learned potential PET-OMat", "space_group": "R-3m", "cell": {"a": 3.858, "c": 37.675}, "sites": [["Ce", "3a", 0, 0, 0], ["Ce", "6c", 0, 0, 0.2495], ["Np", "3b", 0, 0, 0.5], ["O", "6c", 0, 0, 0.0637], ["O", "6c", 0, 0, 0.1852], ["O", "6c", 0, 0, 0.312], ["O", "6c", 0, 0, 0.4407]]}}, "notes_on_the_results": {"notes": ["Through its 8 O, Ce1 shares edges with 12 Ce. Through its 8 O, Ce2 shares edges with 9 Ce and 3 Np. Through its 8 O, Np shares edges with 6 Ce and 6 Np.", "The relaxed crystal is itself among the listed phases, one built by analogy with a form of Ce₃UO₈.", "The magnetic order is undecided, since the lowest states are too close to rank with confidence.", "Occupations of the f shells' natural orbitals, out of 1 for each spin, with U = 1 eV on Ce and 1 eV on Np: Ce1, 0.14, 0.06 × 3, 0.04 × 3 in both spins; Ce2, majority 0.14, 0.07, 0.06 × 2, 0.04 × 3 and minority 0.14, 0.06 × 3, 0.03 × 3; Np, majority 0.99, 0.98 × 2, 0.16, 0.07 × 3 and minority 0.13, 0.06 × 3, 0.03 × 3. These 5f orbitals are found without spin–orbit coupling, which would mix them, so the real states are combinations of them.", "The electrons with a U may settle in several states, and this is the lowest that a search found in this cell. The orbitals with a U have less symmetry than the starting structure, and the atoms were free to follow.", "The band gap is direct, at the zone-boundary point k = (0.5, 0, 0.5). Both edges of the gap belong to the majority spin. The valence bands are as high at the zone-boundary point k = (0, 0.5, 1), to within 0.01 eV. Here k is in the reciprocal axes of the conventional cell."]}, "run_times": {"relaxation_and_ground_state": ["r²SCAN+U single point, 9 runs: from 27 s (12 atoms, 49 k-points, spin-polarised, light settings) to 2.1 min (12 atoms, 100 k-points, spin-polarised) on 4 vCPUs, summing to 11 min.", "r²SCAN+U single point, 6 runs (spin-polarised): from 53 s (24 atoms, 64 k-points, light settings) to 3.9 min (48 atoms, 32 k-points, light settings) on 16 vCPUs (Intel Xeon), summing to 13 min.", "r²SCAN+U search for the lowest filling of the orbitals, 2 runs (12 atoms, 16 k-points, spin-polarised, light settings): 14 s to 3.0 min each on 4 vCPUs.", "r²SCAN+U relaxation (12 atoms, 256 k-points, spin-polarised, 7 steps): 2.9 min on 16 vCPUs (Intel Xeon).", "r²SCAN+U single point with band energies, 2 runs (12 atoms, 338 k-points, spin-polarised): 28 s (bands at 138 k-points) and 37 s (bands at 15 k-points) on 16 vCPUs (AMD EPYC).", "r²SCAN+U single point with band energies (12 atoms, 100 k-points, bands at 16 k-points, spin-polarised): 72 s on 4 vCPUs (Intel Xeon).", "r²SCAN+U+SOC single point with band energies, 2 runs (12 atoms, 100 k-points): 66 s (bands at 16 k-points) and 4.5 min (with a search for the band edges over many further k-points) on 16 vCPUs.", "Together these used 6.9 vCPU-hours."]}}